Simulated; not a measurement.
{"formula": "MnAs2Se4", "space_group": "C2/m", "property": "band gap and magnetic moments under pressure", "method": {"name": "r²SCAN+rVV10, from cells of slightly less and more volume with the shape and atoms relaxed, at 0 K", "program": "dft", "known_error": "In our tests of r²SCAN on nine mostly stiff crystals without moments, the gap's dE/d ln V was on average 1.0 eV from the measured one and its dE/dP 7 meV per GPa, though a soft crystal's error per GPa can be many times that, and those tests say nothing of a magnet's slopes."}, "notes": ["Its molecules, chains or layers are only weakly bound to one another, so the modulus, and any slope per GPa, is rough.", "The remaining notes are on the crystal's structure and ground state.", "A non-collinear magnetic order, of which none was calculated, may be lower.", "Without a U, the gap in r²SCAN+rVV10 of a compound with moments on an open d shell can be several times too narrow.", "r²SCAN+rVV10 can choose the wrong magnetic order, or give one to a crystal that really has none."], "caution": "Some of these results are doubtful; see the notes after them.", "structure": {"cell": {"a": 13.154, "b": 3.76, "c": 14.923, "beta": 115.92}, "sites": [["Mn", "2a", 0, 0, 0], ["Mn", "2d", 0, 0.5, 0.5], ["As", "4i", 0.1418, 0, 0.3822], ["As", "4i", 0.2386, 0, 0.8751], ["Se", "4i", 0.1598, 0, 0.5516], ["Se", "4i", 0.1706, 0, 0.1799], ["Se", "4i", 0.3831, 0, 0.0449], ["Se", "4i", 0.497, 0, 0.3188]], "relaxed_in": "r²SCAN+rVV10", "starting_structure": "a guess, made by putting other elements into another crystal's structure, and relaxing or resizing it with learned potentials"}, "values": {"gap_slope_with_pressure_meV_per_GPa": -2.6, "gap_slope_with_log_volume_eV": 0.07, "least_direct_gap_slope_with_log_volume_eV": -2.69, "log_moment_slope_with_log_volume": 0.04, "hydrostatic_bulk_modulus_GPa": 25.3}, "ground_state": {"method": "r²SCAN+rVV10", "program": "dft", "energy_above_hull_meV_per_atom": 19, "band_gap_eV": 0.69, "magnetic_order": "antiferromagnetic"}, "notes_on_the_results": {"notes": ["With 2% less and more volume (steps of 0.02 in ln V), and the shape and atoms relaxed, in the same magnetic order, the pressure changes by +0.55 and −0.46 GPa, which is a bulk modulus of 25.3 GPa. Each 1% of volume changes a by 0.31%, b by 0.07% and c by 0.56%, and the angles too.", "The r²SCAN+rVV10 gap changes by −2 meV when squeezed and by 0 meV when stretched, so dE/d ln V is 0.07 eV and dE/dP is −2.6 meV per GPa. The two sides differ, so that slope is rough.", "The least direct gap changes by +52 meV when squeezed and by −55 meV when stretched, so its dE/d ln V is −2.69 eV and its dE/dP is 106.5 meV per GPa.", "The integral of the spin density's size, which is 0.69 μB per atom, changes by −0.08% when squeezed and by +0.08% when stretched, so d ln m/d ln V is 0.04.", "A slope of under 1 eV in the volume is within the method's error, so even its sign is unsure."]}, "run_times": {"this_property": ["r²SCAN+rVV10 relaxation in a fixed cell, 9 runs (28 atoms, 72 k-points, spin-polarised): from 50 s (4 steps) to 91 s (5 steps) on 16 vCPUs, summing to 10 min.", "r²SCAN+rVV10 single point with band energies, 3 runs (28 atoms, 72 k-points, spin-polarised): from 39 s to 55 s (both of those: bands at 26 k-points) on 16 vCPUs (AMD EPYC), summing to 2.5 min.", "Together these used 3.3 vCPU-hours."]}}